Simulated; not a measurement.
{"formula": "AlPO4·2H2O", "space_group": "P2_1/c", "property": "lattice thermal conductivity", "of": {"temperature_K": 300}, "method": {"name": "the phonons' Boltzmann equation with three-phonon, four-phonon and isotope scattering, and wave-like tunnelling between branches, on forces from r²SCAN", "program": "The DFT code, phono3py 4.13 and FourPhonon 1.3, with our own scripts for the force constants", "known_error": "In our tests near 300 K, some in PBEsol, crystals that were too anharmonic for this method or had imaginary modes came out at 0.3 to 4 times the measured value."}, "notes": ["An element's sites are numbered in the order in which the structure lists them.", "Wavevectors q are in the reciprocal axes of the conventional cell.", "The remaining notes are on the crystal's structure and ground state.", "The gap in r²SCAN is typically 20 to 30% too narrow, by our tests."], "caution": "Some of these results are doubtful; see the notes after them.", "values": {"conductivity_W_per_m_K": null}, "structure": {"cell": {"a": 5.167, "b": 9.56, "c": 9.816, "beta": 121}, "sites": [["Al", "4e", 0.102, 0.1769, 0.1971], ["H", "4e", 0.1158, 0.04, 0.7721], ["H", "4e", 0.2944, 0.1657, 0.5004], ["H", "4e", 0.394, 0.5638, 0.322], ["H", "4e", 0.4364, 0.6698, 0.0292], ["P", "4e", 0.2733, 0.6446, 0.682], ["O", "4e", 0.09, 0.6754, 0.7625], ["O", "4e", 0.1296, 0.7163, 0.5193], ["O", "4e", 0.189, 0.557, 0.3044], ["O", "4e", 0.2837, 0.0155, 0.1674], ["O", "4e", 0.3522, 0.1422, 0.4228], ["O", "4e", 0.4053, 0.2027, 0.7124]], "relaxed_in": "r²SCAN", "starting_structure": "a measured one from the Crystallography Open Database"}, "ground_state": {"method": "r²SCAN", "program": "dft", "energy_above_hull_meV_per_atom": 0, "magnetic_order": "none"}, "notes_on_the_results": {"notes": ["The conductivity isn't settled, since the calculation gives its phonons a mean width of 21.8% of their frequencies, counting none as over 100%, which is too wide for the method, whose limit is 8%. That width may be the method's error, since the crystal has stiff bonds, with phonons up to 3555 cm⁻¹, and where such bonds swing, as in a molecular ion, this method can overstate four-phonon scattering. Without four-phonon scattering, whose calculated rates are unsure once they are so high, the mean width would be 3.4%. The fitted force constants give no imaginary phonon.", "The solution itself came to 1.60 W/(m K), as a mean over directions. That and the figures below may be far off, and count as no values. In our tests, crystals that were too anharmonic mostly came out at 0.4 to 0.9 times their measured conductivities, but CuI at 4 times. The force constants were fitted to the forces in 70 randomly displaced supercells, with Born charges found by perturbation theory with r²SCAN.", "By direction, the solution came to 2.09 W/(m K) along a, 1.33 along b and 1.59 along c, and its principal values are 1.33, 1.39 and 2.09. The lowest lies along b.", "The heat capacity is 2.48 MJ/(m³ K). In displacements as large as classical thermal motion's, the cubic forces are 14% of the harmonic ones. The strongest bonds set that figure, which says little of a loosely held atom. Over all the modes, most of which carry little heat, the phonons' widths are on average 21.8% of their frequencies, and would be 3.4% without four-phonon scattering. Four-phonon collisions make 59% of the scattering of those that carry the heat.", "Half of the heat is carried by phonons below 121 cm⁻¹, and nine tenths below 327, in a spectrum that reaches 3555 and whose widest gap runs from 1684 to 3200. Half is carried by free paths of over 1.4 nm, in modes that hold 2.5% of the heat capacity. Half is carried by phonons that are faster than 2.8 km/s, and half by those that live longer than 0.55 ps. These medians follow whichever modes still carry the heat, so more scattering can raise them.", "By frequency, in steps of 50 cm⁻¹ from zero, the shares of the heat are 11, 29, 22, 12, 7, 7, 6 and 4%, with 3% above 400. By branch, counted from the lowest at each wavevector, the first 6 carry 17, 12, 7, 1, 5 and 5%, and the other 138 together 53%.", "These are the 8 modes with the largest shares of the heat on this mesh of 63 wavevectors, each with its number of equivalent wavevectors, its frequency, speed and lifetime, and their joint share: branch 1 at q = (1/7, 0, −1/3), ×2, 56 cm⁻¹, 4.7 km/s, 5.8 ps, 12.4%; branch 2 at q = (1/7, 0, 0), ×2, 48 cm⁻¹, 4.4 km/s, 5.1 ps, 8.2%; branch 3 at q = (0, 1/3, 0), ×2, 56 cm⁻¹, 4.4 km/s, 2.3 ps, 4.7%; branch 2 at q = (1/7, 0, −1/3), ×2, 59 cm⁻¹, 4.5 km/s, 0.97 ps, 1.9%; branch 8 at q = (1/7, 1/3, −1/3), ×4, 121 cm⁻¹, 4.5 km/s, 0.48 ps, 1.6%; branch 6 at q = (1/7, 0, −1/3), ×2, 99 cm⁻¹, 4.3 km/s, 0.78 ps, 1.4%; branch 5 at q = (1/7, 1/3, 1/3), ×4, 107 cm⁻¹, 3.3 km/s, 0.94 ps, 1.3%; branch 1 at q = (0, 0, 1/3), ×2, 48 cm⁻¹, 3.4 km/s, 1.1 ps, 1.3%. The modes nearest Γ also stand for the longer waves that the mesh misses, so their shares, and those of the lowest frequencies, depend on the mesh. The four-phonon rates are sampled at random, so the lifetime and share of a mode that is scattered mostly that way can be far off.", "It would be 91% higher without four-phonon scattering, the same with one isotope of each element, and the same by relaxation times, which treat every collision as resisting the flow. Tunnelling between modes gives 62% of it, or 0.99 W/(m K), which is left out of the shares of the heat above. Our own correction for the longest sound waves, which phono3py's mesh samples poorly, gives 6% of the conductivity. In grains of 100 nm, whose walls scatter every phonon, it is 1.56 W/(m K), or 98% as much. That includes 0.99 W/(m K) of tunnelling, which was calculated again with the walls' scattering added to the modes' widths. Of the heat in those grains, tunnelling aside, half is carried below 129 cm⁻¹ and nine tenths below 333, and the lowest three branches carry 31%. With tunnelling, the conductivity within such a grain is 1.99 W/(m K) along a, 1.32 along b and 1.53 along c. Tunnelling isn't calculated again for the mean values without four-phonon scattering and with one isotope of each element, but is held at 0.99 W/(m K).", "By the fitted force constants, the lowest optical mode at Γ is 62 cm⁻¹, with 79% of its kinetic energy on O (35% on O3 and 17% on O1) and 10% on Al; and the lowest mode of the waves that double the cell, at q = (0, 1/2, 0), is 44 cm⁻¹, with 75% of its kinetic energy on O (33% on O3 and 15% on O1) and 13% on Al. A mode can be low because its atoms are heavy, so these shares needn't show which atom is held most loosely.", "At 300 K its phonons are strongly damped. Heat then also shifts their frequencies, which is left out, and can change the value by a third or more. The widths and the four-phonon share may be too high, and the conductivity too low, since the crystal has stiff bonds, with phonons up to 3555 cm⁻¹, and where such bonds swing, as in a molecular ion, this method can overstate four-phonon scattering. Hydrogen's zero-point motion is large, and its effect on the force constants is left out. In our test, r²SCAN gave LiH 1.5 times its measured conductivity, and NaH 3 times a pressed pellet's.", "A separate calculation of its harmonic spectrum, by frozen waves, found no imaginary mode at its own wavevectors."]}, "run_times": {"this_property": ["Drawing of randomly displaced supercells: 7 s on 4 vCPUs (AMD EPYC).", "r²SCAN single point, 74 runs: from 6 s (144 atoms, 4 k-points) to 38 s (240 atoms, 4 k-points) on 16 vCPUs, summing to 19 min.", "r²SCAN DFPT permittivity and Born charges with their ground state (48 atoms, 24 k-points, further k-points of its own for the field's response): 25 s on 16 vCPUs (AMD EPYC).", "phono3py and FourPhonon, phonon Boltzmann transport with three-phonon scattering and randomly sampled four-phonon processes, after a fit of force constants to given forces (48 atoms, 63 three-phonon q-points): 19 min on 16 vCPUs (AMD EPYC).", "Together these used 10 vCPU-hours."]}}